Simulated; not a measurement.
{"formula": "Ta4WRu3", "space_group": "I4/mmm", "property": "orbital make-up of the electronic states", "method": {"name": "r²SCAN, with Löwdin's projections of the states", "program": "our DFT code", "known_error": "In our tests on 61 crystals, our DFT code and VASP agreed within 0.05 eV on a centre and 1 point on a share nine times in ten, but another choice of orbitals often changes a share by 10 to 60% of itself, and typically moves a centre by 0.1 eV, or by 0.3 for an early metal's d and 0.7 for a metal's p."}, "notes": ["Our DFT code projects the states on free atoms' orbitals, made orthogonal by Löwdin's method, and our own script averages over energy, so counts and shares are approximate.", "A shell's centre is the mean energy of the middle 80% of its filled states, over all its element's atoms, and its marks are the means around their 10% and 90% points. Its count includes its share of the bonds, so a formally empty shell has one too.", "Energies are from the Fermi level, and states are counted down to −12 eV, or −17 for Ta 5d and W 5d. A shell may have gaps between its marks, so its centre is a mean and needn't be a level. Weight in a distant band can pull a mark far out, and the centre too.", "Densities of states are of both spins, and are converged to about 5%, except beside narrow peaks and in dips. Those at the Fermi level are averaged over about 0.1 eV, so beside a steep edge they take in its tail.", "The rest of the states lies in shells that aren't named, such as most elements' outer s, or in no orbital, as between the atoms. Most metals' empty p shells aren't projected on, so their neighbours' counts and shares take in part of that weight.", "These states are calculated without spin–orbit coupling, which would split Ta 5d and W 5d."], "values": {"filled_shells": {"Ta 5d": {"electrons_per_atom": 3.8, "centre_eV": -3.56, "lower_mark_eV": -5.6, "upper_mark_eV": -1.3}, "W 5d": {"electrons_per_atom": 5.2, "centre_eV": -2.91, "lower_mark_eV": -5.3, "upper_mark_eV": -1.3}, "Ru 4d": {"electrons_per_atom": 7.3, "centre_eV": -3.71, "lower_mark_eV": -5.5, "upper_mark_eV": -1.8}}, "states_at_the_fermi_level_per_eV_per_atom": 0.68, "mean_states_per_eV_per_atom_in_ranges_from_the_fermi_level": {"−1.5 to 0 eV": 0.38, "−0.3 to 0 eV": 0.47, "0 to 0.3 eV": 1.13, "0 to 1.5 eV": 1.29}, "shares_at_the_fermi_level_percent": {"Ta 5d": 48, "Ru 4d": 41, "W 5d": 3, "the rest": 8}, "states_at_the_fermi_level_per_eV_per_atom_of_its_element": {"Ta 5d": 0.64, "W 5d": 0.17, "Ru 4d": 0.74}}, "structure": {"cell": {"a": 4.492, "c": 12.652}, "sites": [["Ta", "8g", 0, 0.5, 0.1242], ["W", "2a", 0, 0, 0], ["Ru", "2b", 0, 0, 0.5], ["Ru", "4e", 0, 0, 0.2544]], "relaxed_in": "r²SCAN", "starting_structure": "a calculated one from the Alexandria database"}, "ground_state": {"method": "r²SCAN", "program": "our DFT code", "energy_above_hull_meV_per_atom": 29, "magnetic_order": "none"}, "notes_on_the_results": {"notes": ["Within 1.5 eV of the Fermi level the density of states, per eV and atom and averaged over about 0.1 eV, is highest (1.69) at +0.55 eV. Within 1.5 eV of the Fermi level it is lowest (0.20) at −0.85 eV."]}, "run_times": {"this_property": ["Our DFT code, r²SCAN single point with density of states (8 atoms, 9×9×9 k-mesh, 16×16×16 k-mesh for the density of states): 16 s on 16 vCPUs (AMD EPYC)."]}}